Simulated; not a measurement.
{"series": "A film of a tetragonal (P4mm) perovskite-type crystal (001), 17 cation planes thick, ending in AO, at the polar bulk's lattice, between Pt(001) electrodes, with Ca in place of all the outermost cations at the top face", "what_changes": "the film", "about": "These values are gathered from the members' own records, and the series may have further members that aren't given here. A pair of members is compared in the methods that have both. The methods disagree on it if two put it in opposite orders, each by more than any stated margin, and it's otherwise too close to tell if one is within that margin. Signs are counted likewise. A percentage is null where the mean size is within the margin. Agreement between methods doesn't show that they're right.", "quantities": [{"quantity": "the electron barrier at the top electrode, with the polarisation pointing away from it, with HSE06's band edges, in eV", "methods_and_checks": ["Each is a shorted, periodic stack at 0 K, relaxed in r²SCAN+rVV10 in VASP from one domain, with interfaces that the learned potential PET-MAD proposed. The other methods are single points on that structure. The electrodes are strained onto the film, by amounts and in cells that can differ between members. An alloy is one ordered arrangement. A stack with an electrode of pure Fe, Co or Ni has collinear spin, and any other has no spin, even if it's magnetic. A barrier is the distance from the Fermi level to the film's band edge, extrapolated to its outermost cations along the straight line of the electrostatic potential at its middle's atoms, whose slope is the field. In a polar (001) fluorite that line is fitted with a tail from each face, which falls to 31% a plane, so its field is the one that the middle would have without the faces' distortions. The values with HSE06's edges are r²SCAN+rVV10's, moved by HSE06's shift of the edge in the film's bulk, so for one bulk their changes are r²SCAN+rVV10's own. These ideal interfaces miss our marks against measured ones, which are rough, oxidised and full of defects. Our 52 barriers with HSE06's edges are a mean of 0.6 eV (28%) off, counting three that we couldn't calculate as wholly wrong, and their changes between electrodes 0.47 eV (94%), with 71% of signs right. In GaN the Fermi level always came out too near the valence band, by up to 1.2 eV. In our own tests, HSE06 in the whole stack differed from its edges alone by a mean of 0.15 eV, and by up to 0.7 (25%). An electrode twice as thick moved two stacks' barriers by up to 0.07 eV (3%), and Quantum ESPRESSO matched VASP's PBEsol barriers to a mean of 0.01 eV (under 1%). Faces of nearly the same energy can have very different barriers, and the search can miss a lower one. Between HfO₂, Hf₀.₅Zr₀.₅O₂ and ZrO₂ on one electrode, beyond the usual shift between those films, 30% of the barriers differed by over 0.25 eV (14% of their mean), and the worst by 2.5 eV, which can reverse the change on switching. So such a difference may come from the face that was found, and not from the film or electrode."], "members": [{"member": "BaTiO₃", "note": "Its cell has 16 Å², with an electrode strained by up to 1%. Polarised upwards: Its polarisation reversed. It has doubts on the k-mesh.", "HSE06's edges on r²SCAN+rVV10's line-up": 1.3}, {"member": "PbTiO₃", "note": "Its cell has 15 Å², with an electrode strained by up to 1%. It has doubts on the k-mesh. ", "HSE06's edges on r²SCAN+rVV10's line-up": 2.11}]}, {"quantity": "the electron barrier at the top electrode, with the polarisation pointing away from it, in eV", "methods_and_checks": ["Each is a shorted, periodic stack at 0 K, relaxed in r²SCAN+rVV10 in VASP from one domain, with interfaces that the learned potential PET-MAD proposed. The other methods are single points on that structure. The electrodes are strained onto the film, by amounts and in cells that can differ between members. An alloy is one ordered arrangement. A stack with an electrode of pure Fe, Co or Ni has collinear spin, and any other has no spin, even if it's magnetic. A barrier is the distance from the Fermi level to the film's band edge, extrapolated to its outermost cations along the straight line of the electrostatic potential at its middle's atoms, whose slope is the field. In a polar (001) fluorite that line is fitted with a tail from each face, which falls to 31% a plane, so its field is the one that the middle would have without the faces' distortions. These ideal interfaces miss our marks against measured ones, which are rough, oxidised and full of defects. Our 52 barriers with HSE06's edges are a mean of 0.6 eV (28%) off, counting three that we couldn't calculate as wholly wrong, and their changes between electrodes 0.47 eV (94%), with 71% of signs right. In GaN the Fermi level always came out too near the valence band, by up to 1.2 eV. In our own tests, HSE06 in the whole stack differed from its edges alone by a mean of 0.15 eV, and by up to 0.7 (25%). An electrode twice as thick moved two stacks' barriers by up to 0.07 eV (3%), and Quantum ESPRESSO matched VASP's PBEsol barriers to a mean of 0.01 eV (under 1%). Faces of nearly the same energy can have very different barriers, and the search can miss a lower one. Between HfO₂, Hf₀.₅Zr₀.₅O₂ and ZrO₂ on one electrode, beyond the usual shift between those films, 30% of the barriers differed by over 0.25 eV (14% of their mean), and the worst by 2.5 eV, which can reverse the change on switching. So such a difference may come from the face that was found, and not from the film or electrode."], "members": [{"member": "BaTiO₃", "note": "Its cell has 16 Å², with an electrode strained by up to 1%. Polarised upwards: Its polarisation reversed. It has doubts on the k-mesh.", "r²SCAN+rVV10": 0.91, "PBEsol": 0.76, "LDA": 0.71, "RPBE": 0.8, "TASK": 1.12}, {"member": "PbTiO₃", "note": "Its cell has 15 Å², with an electrode strained by up to 1%. It has doubts on the k-mesh. ", "r²SCAN+rVV10": 1.59, "PBEsol": 1.26, "LDA": 1.2, "RPBE": 1.32, "TASK": 1.91}], "agreement": {"margin": 0.05, "all methods": {"on_each_member's_sign": {"agree": 2, "disagree": 0}, "on_each_pair's_order": {"agree": 1, "disagree": 0}}, "PBEsol against r²SCAN+rVV10": {"on_each_member's_sign": {"agree": 2, "disagree": 0}, "on_each_pair's_order": {"agree": 1, "disagree": 0}, "mean_difference": -0.24, "mean_absolute_difference_as_percent_of_the_mean_size": 19.2, "mean_absolute_difference_in_changes_between_members_as_percent_of_their_mean_size": 26.5}, "LDA against r²SCAN+rVV10": {"on_each_member's_sign": {"agree": 2, "disagree": 0}, "on_each_pair's_order": {"agree": 1, "disagree": 0}, "mean_difference": -0.295, "mean_absolute_difference_as_percent_of_the_mean_size": 23.6, "mean_absolute_difference_in_changes_between_members_as_percent_of_their_mean_size": 27.9}, "RPBE against r²SCAN+rVV10": {"on_each_member's_sign": {"agree": 2, "disagree": 0}, "on_each_pair's_order": {"agree": 1, "disagree": 0}, "mean_difference": -0.19, "mean_absolute_difference_as_percent_of_the_mean_size": 15.2, "mean_absolute_difference_in_changes_between_members_as_percent_of_their_mean_size": 23.5}, "TASK against r²SCAN+rVV10": {"on_each_member's_sign": {"agree": 2, "disagree": 0}, "on_each_pair's_order": {"agree": 1, "disagree": 0}, "mean_difference": 0.265, "mean_absolute_difference_as_percent_of_the_mean_size": 21.2, "mean_absolute_difference_in_changes_between_members_as_percent_of_their_mean_size": 16.2}}}, {"quantity": "the upward polarisation in the film's middle, as a share of the bulk's at the same strain, after relaxing from the upward state", "methods_and_checks": ["Each is a shorted, periodic stack at 0 K, relaxed in r²SCAN+rVV10 in VASP from one domain, with interfaces that the learned potential PET-MAD proposed. The other methods are single points on that structure. The electrodes are strained onto the film, by amounts and in cells that can differ between members. An alloy is one ordered arrangement. A stack with an electrode of pure Fe, Co or Ni has collinear spin, and any other has no spin, even if it's magnetic. The barriers' changes on switching also miss our mark. Eight are a mean of 0.7 eV (130%) from measured ones, which is worse than guessing no change. SrRuO₃'s screening length on BaTiO₃ is 2.1 and 3.4 times two measured ones. An electrode twice as thick moved two stacks' changes by 0.05 eV (14 and 10%). Faces of nearly the same energy can have very different barriers, and the search can miss a lower one. Between HfO₂, Hf₀.₅Zr₀.₅O₂ and ZrO₂ on one electrode, beyond the usual shift between those films, 30% of the barriers differed by over 0.25 eV (14% of their mean), and the worst by 2.5 eV, which can reverse the change on switching. So such a difference may come from the face that was found, and not from the film or electrode."], "members": [{"member": "BaTiO₃", "note": "Its cell has 16 Å², with an electrode strained by up to 1%. Polarised upwards: Its polarisation reversed. It has doubts on the k-mesh.", "r²SCAN+rVV10": -1.05}, {"member": "PbTiO₃", "note": "Its cell has 15 Å², with an electrode strained by up to 1%. It has doubts on the k-mesh. ", "r²SCAN+rVV10": 0.63}]}, {"quantity": "the downward polarisation in the film's middle, as a share of the bulk's at the same strain, after relaxing from the downward state", "methods_and_checks": ["Each is a shorted, periodic stack at 0 K, relaxed in r²SCAN+rVV10 in VASP from one domain, with interfaces that the learned potential PET-MAD proposed. The other methods are single points on that structure. The electrodes are strained onto the film, by amounts and in cells that can differ between members. An alloy is one ordered arrangement. A stack with an electrode of pure Fe, Co or Ni has collinear spin, and any other has no spin, even if it's magnetic. The barriers' changes on switching also miss our mark. Eight are a mean of 0.7 eV (130%) from measured ones, which is worse than guessing no change. SrRuO₃'s screening length on BaTiO₃ is 2.1 and 3.4 times two measured ones. An electrode twice as thick moved two stacks' changes by 0.05 eV (14 and 10%). Faces of nearly the same energy can have very different barriers, and the search can miss a lower one. Between HfO₂, Hf₀.₅Zr₀.₅O₂ and ZrO₂ on one electrode, beyond the usual shift between those films, 30% of the barriers differed by over 0.25 eV (14% of their mean), and the worst by 2.5 eV, which can reverse the change on switching. So such a difference may come from the face that was found, and not from the film or electrode."], "members": [{"member": "BaTiO₃", "note": "Its cell has 16 Å², with an electrode strained by up to 1%. Polarised upwards: Its polarisation reversed. It has doubts on the k-mesh.", "r²SCAN+rVV10": 1.07}, {"member": "PbTiO₃", "note": "Its cell has 15 Å², with an electrode strained by up to 1%. It has doubts on the k-mesh. ", "r²SCAN+rVV10": 0.91}]}]}